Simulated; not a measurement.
{"material": "bilayer TaTe₄Cl", "family": "van der Waals bilayers", "design": {"layer": "TaTe4Cl"}, "joint": "bilayer TaTe₄Cl", "method": "Two layers in vacuum, at 0 K, with their atoms and lattice relaxed in r²SCAN+rVV10 (PAW, 500 eV, and 700 eV for the lattice). They are also pressed up to 1.2 Å closer and relaxed again, and the lower minimum is kept. Stiffnesses are those between the layers' centres of mass, with each plane of atoms free to move as a whole, and that for shear is the mean of two directions. The parted layers keep the joint's lattice. Where a crystal has two unlike gaps that alternate, only one is calculated. Band gaps are found on a k-mesh, where any spin–orbit shift is r²SCAN's, and any shift to HSE06 is interpolated from a mesh that may be coarser. Energies and forces have no spin–orbit coupling or dipole correction. No other stacking, magnetic order or charge-density wave is sought.", "check_against_measurements": {"summary": "Against the shear modes of few-layer graphene, hBN and 18 stacks of chalcogenides, measured by Raman scattering or pump and probe, the mean shear stiffness was 38% off in a change between two of them, and it met the check's bar only without Bi₂Te₃ (Zhao et al., 2014), which had been set aside beforehand. It was too low in every case, and by 26 to 62% in the tellurides, among them MnBi₂Te₄ (Bartram et al., 2022), the only magnet or ternary, and one crystal's softer direction was threefold off (Froehlicher et al., 2017). Against breathing modes the normal stiffness was too low in 17 of 20 crystals, and most of its error is from Bi₂Te₃ and MnBi₂Te₄, whose measurements others contradict. The gap was 0.15 Å wider on average than 26 bulk crystals' (Crystallography Open Database), or 0.08 Å without the four whose outermost atoms are pnictogens. The work of separation missed its bar, and at 0.19 J/m² off in a change did no better than predicting none.", "properties": {"shear stiffness": {"bar": "met", "least_change_taken_as_resolved": "40%"}, "normal stiffness": {"bar": "missed, with an error in a change of 76% on all 20 crystals, against a bar of 28%, and 104% for predicting no change", "least_change_taken_as_resolved": "80%"}, "gap between the layers": {"bar": "missed, with an error in a change of 0.33 Å, against a bar of 0.15, and 0.64 for predicting no change", "least_change_taken_as_resolved": "0.35 Å"}}, "failed": {"work of separation": "an error in a change of 0.19 J/m², against a bar of 0.10 and 0.19 for predicting no change"}}, "start": "The layers began as they lie in a library's structure of the crystal, which a learned potential had relaxed. The library doesn't list that structure as measured. Their gap began at 2.35 Å. Once relaxed, they were pressed 1.2 Å closer and relaxed again, which led to the same energy, within 0.002 J/m².", "spins": "The calculation has no spin polarisation.", "k_mesh": [9, 7], "values": {"normal_stiffness_GPa_per_nm": 48.7, "breathing_mode_per_cm": 24.7, "breathing_mode_share_of_rigid_motion": 1.0, "shear_stiffness_GPa_per_nm": 15.5, "shear_modes_per_cm": [10.1, 16.9], "gap_between_outermost_nuclei_angstrom": 2.047, "nearest_atoms": "Te–Cl", "nearest_distance_angstrom": 3.81, "work_of_separation_J_per_m2": 0.317, "rigid_pull_angstrom_and_J_per_m2": [[-0.3595, 0.0451], [-0.1795, 0.0096], [0.0005, 0.0], [0.1805, 0.0071], [0.3605, 0.0241], [0.5405, 0.0465], [0.7205, 0.0712], [0.9005, 0.0961], [1.0805, 0.1201]], "one_layer_as_it_lies_in_the_joint": {"method": "HSE06 plus r²SCAN's spin–orbit shift", "band_gap_eV": 0.99}, "bilayer": {"method": "HSE06 plus r²SCAN's spin–orbit shift", "band_gap_eV": 0.82}}, "structure_before_relaxing": {"lattice_angstrom": [[6.6905, 0.0, 0.0], [-3.329, 8.3108, 0.0], [0.0, 0.0, 25.92]], "symbols": ["Ta", "Te", "Te", "Te", "Te", "Te", "Ta", "Te", "Te", "Te", "Cl", "Cl", "Ta", "Te", "Te", "Te", "Te", "Te", "Ta", "Te", "Te", "Te", "Cl", "Cl"], "positions_angstrom": [[3.242, 3.503, 9.482], [-1.778, 5.591, 8.434], [4.913, 3.037, 7.185], [1.573, 5.565, 10.571], [4.91, 3.972, 11.787], [1.57, 2.982, 11.764], [-0.109, 3.506, 9.49], [1.563, 4.027, 7.208], [4.911, 1.418, 10.538], [1.56, 1.444, 8.401], [-1.771, 7.666, 10.361], [1.575, 7.654, 8.611], [-1.882, 7.008, 16.43], [3.118, 0.785, 15.382], [-0.21, 6.542, 14.133], [-0.222, 0.759, 17.519], [-0.214, 7.476, 18.735], [3.137, 6.487, 18.712], [1.458, 7.01, 16.438], [3.13, 7.531, 14.156], [-0.213, 4.922, 17.486], [3.127, 4.948, 15.349], [3.125, 2.86, 17.309], [-0.22, 2.847, 15.559]], "layer": [0, 0, 0, 0, 0, 0, 0, 0, 0, 0, 0, 0, 1, 1, 1, 1, 1, 1, 1, 1, 1, 1, 1, 1]}, "structure": {"lattice_angstrom": [[6.6801, -0.0392, 0.0], [-3.3711, 8.0678, 0.0], [0.0, 0.0, 25.92]], "symbols": ["Ta", "Te", "Te", "Te", "Te", "Te", "Ta", "Te", "Te", "Te", "Cl", "Cl", "Ta", "Te", "Te", "Te", "Te", "Te", "Ta", "Te", "Te", "Te", "Cl", "Cl"], "positions_angstrom": [[3.161, 3.063, 9.665], [-1.839, 5.111, 8.576], [4.828, 2.509, 7.413], [1.506, 5.105, 10.74], [4.833, 3.566, 11.936], [1.488, 2.555, 11.934], [-0.18, 3.082, 9.669], [1.493, 3.621, 7.415], [4.815, 1.018, 10.74], [1.48, 1.057, 8.57], [-1.865, 7.113, 10.596], [1.476, 7.094, 8.708], [-1.867, 7.111, 16.251], [3.189, 1.068, 15.179], [-0.2, 6.588, 13.983], [-0.156, 1.068, 17.35], [-0.195, 7.644, 18.507], [3.14, 6.533, 18.505], [1.472, 7.091, 16.254], [3.145, 7.599, 13.985], [-0.208, 5.082, 17.344], [3.126, 5.049, 15.18], [3.157, 3.06, 17.211], [-0.183, 3.08, 15.323]], "layer": [0, 0, 0, 0, 0, 0, 0, 0, 0, 0, 0, 0, 1, 1, 1, 1, 1, 1, 1, 1, 1, 1, 1, 1]}, "run_times": ["r²SCAN+rVV10 relaxation of the lattice in the DFT code, 2 runs (24 atoms): 543 to 815 s each on 16 vCPUs (AMD EPYC).", "r²SCAN+rVV10 relaxation, 3 runs (12 to 24 atoms): 60 to 202 s each on 16 vCPUs (AMD EPYC).", "r²SCAN+rVV10 single points, 15 runs (24 atoms): 65 to 930 s each on 16 vCPUs (AMD EPYC, Intel Xeon).", "r²SCAN+rVV10 band edges, 4 runs (12 to 24 atoms): 51 to 98 s each on 16 vCPUs (Intel Xeon).", "r²SCAN spin–orbit band edges (12 atoms): 206 s on 16 vCPUs (AMD EPYC).", "HSE06 band edges, 2 runs (12 to 24 atoms): 96 to 1,226 s each on 16 vCPUs (AMD EPYC, Intel Xeon).", "r²SCAN spin–orbit band edges (24 atoms): 233 s on 60 vCPUs (AMD EPYC)."]}